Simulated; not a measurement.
{"formula": "ScFe4Ru", "space_group": "F-43m", "property": "plasma frequency and Fermi velocity", "method": {"name": "r²SCAN", "program": "The DFT code and BoltzTraP2 26.3.1", "known_error": "In our tests on 28 metals, its plasma frequencies missed the measured ones by 13% in the median and were mostly too high, most of all in the magnets Fe and FeSn, at 1.7 and 2.6 times the measured."}, "notes": ["BoltzTraP2 interpolated the bands from 104 irreducible k-points. The sums over the Fermi surface are at 300 K, without spin–orbit coupling. The plasma frequency is Drude's, unscreened. All electrons are taken to have one mean free path λ, which isn't calculated. Correlations that make electrons heavier are left out.", "These are the figures of the magnetic order that is given, and can change much with that order.", "The remaining notes are on the crystal's structure and ground state.", "r²SCAN puts the magnetic metals Cr, Fe and Co too low in energy beside many of their compounds, so one that has been made can seem unstable, most of all where that element is among its competing phases.", "r²SCAN can give a metal moments that are too large, or that the real one lacks, and can choose the wrong order."], "caution": "The crystal's structure or ground state is in some doubt; see the notes after the results.", "values": {"plasma_frequency_eV": 2.8, "rms_fermi_velocity_1e5_m_per_s": 4.4, "resistivity_times_mean_free_path_1e-16_ohm_m2": 28.8, "spin_polarisation_of_current_percent": 53}, "structure": {"cell": {"a": 6.89}, "sites": [["Sc", "4a", 0, 0, 0], ["Fe", "16e", 0.6251, 0.6251, 0.6251], ["Ru", "4c", 0.25, 0.25, 0.25]], "relaxed_in": "r²SCAN", "starting_structure": "a calculated one from the Alexandria database"}, "ground_state": {"method": "r²SCAN", "program": "dft", "energy_above_hull_meV_per_atom": 88, "magnetic_order": "ferromagnetic"}, "notes_on_the_results": {"notes": ["The mean plasma frequency is 2.45 eV for the majority spin and 1.35 eV for the minority spin, which add in squares. In these sums the two spins have 0.17 and 0.04 states per eV and atom, with root-mean-square velocities of 4.32 and 4.67 × 10⁵ m/s. With one relaxation time, the current's spin polarisation is 53%, in favour of the majority spin.", "The remaining notes are on the crystal's structure and ground state.", "The ground state leaves out spin–orbit coupling, which is strong on Ru, and can change or remove the moments, and with them the order and any gap."]}, "run_times": {"this_property": ["r²SCAN single point with band energies, 2 runs (6 atoms, 10×10×10 k-mesh, spin-polarised): 23 s (bands at 45 k-points) and 34 s (bands at 104 k-points) on 4 vCPUs (Intel Xeon).", "r²SCAN single point with band energies (6 atoms, 10×10×10 k-mesh, bands at 320 k-points, spin-polarised): 30 s on 16 vCPUs (Intel Xeon).", "BoltzTraP2, band interpolation and Boltzmann transport, 2 runs (6 atoms, 7 bands): 7 s (45 irreducible k-points) and 12 s (104 irreducible k-points) on 4 vCPUs (Intel Xeon).", "Together these used 13 vCPU-minutes."]}}